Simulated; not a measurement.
{"formula": "IrV3O9", "space_group": "C2/c", "property": "surface energy and band edges", "of": {"face": "(1 0 0)", "termination": "half a plane of Ir, with O at 0.21 Å beneath it as cut"}, "method": {"name": "r²SCAN+U (U = 1 eV on V) on a slab, with HSE06 for the band edges that are marked so", "program": "dft", "known_error": "In our tests on ten faces, ionisation energies were on average 0.4 eV off in HSE06 and 0.8 in r²SCAN, and up to 1.1 and 1.7 too low (MgO), and seven faces' affinities 0.3 and 0.4 eV off on average, and up to 0.9 and 1.2; the surface energy is untested. No slab in those tests had a U."}, "notes": ["The band edges are the crystal's own, and leave out the face's states in the gap.", "The cut leaves half of one plane on each side, and a face that ends in a whole plane can have very different values.", "The cut breaks 8.5 Ir–O (1.98 to 1.99 Å) bonds per nm², for the two new faces together.", "With a U, the d or f electrons at a face may have several states, and no other was sought.", "The slab is bare and stoichiometric. A learned potential (PET-OMat) chose its cut and starting positions, from which r²SCAN+U relaxed it, with its middle held. A reconstruction may have been missed.", "The values leave out spin–orbit coupling.", "The remaining notes are on the crystal's structure and ground state.", "In our tests on oxides, the gap in r²SCAN with a U missed measured ones by 0.5 eV on average, and was about as often too wide as too narrow."], "caution": "Some of these results are doubtful; see the notes after them.", "structure": {"cell": {"a": 14.066, "b": 6.984, "c": 10.05, "beta": 125.99}, "sites": [["Ir", "4c", 0.25, 0.25, 0], ["V", "4e", 0, 0.4751, 0.25], ["V", "8f", 0.1223, 0.1002, 0.1815], ["O", "4a", 0, 0, 0], ["O", "8f", 0.0734, 0.3271, 0.1958], ["O", "8f", 0.1023, 0.3916, 0.9099], ["O", "8f", 0.1619, 0.0391, 0.8421], ["O", "8f", 0.2319, 0.1254, 0.1618]], "relaxed_in": "r²SCAN+U (U = 1 eV on V)", "starting_structure": "a calculated one from the Alexandria database", "slab": {"atoms": 78, "thickness_A": 17.1, "surface_cell": {"a": 6.98, "b": 10.05, "gamma": 90.0}}}, "values": {"surface_energy_J_per_m2": 0.9, "ionisation_energy_eV": 6.67, "electron_affinity_eV": 5.87, "ionisation_energy_hse06_eV": 7.27, "electron_affinity_hse06_eV": 5.62, "gap_at_face_eV": 0.67, "empty_surface_states_below_conduction_bottom_eV": 0.12, "tensile_surface_stress_averaged_over_directions_N_per_m": 0.3, "outer_atoms_move_out_from_slab_middle_A": {"Ir": -0.81}}, "ground_state": {"method": "r²SCAN+U", "program": "dft", "energy_above_hull_meV_per_atom": 17, "magnetic_order": "none"}, "notes_on_the_results": {"notes": ["Relaxing forms new V–O bonds of 1.85 Å.", "It moves Ir atoms by up to 1.1 Å, so the values are of a face that has rearranged, and may no longer end as it was cut.", "The band edges in HSE06 rest on its gap for the crystal, of 1.65 eV. In our tests on eight semiconductors of Ru or Ir, HSE06's gaps were 0.3 eV wider than measured on average, and r²SCAN's were the nearer in six.", "Another cut of this face, which the learned potential puts about as low or lower, wasn't calculated to the end or failed a check."]}, "run_times": {"this_property": ["The learned potential PET-OMat, first guess at the structure, which DFT may not use (26 atoms): 10 s on 4 vCPUs (Intel Xeon).", "The learned potential PET-OMat, screening and relaxations of candidate slabs, 4 runs: from 4.7 min (at most 200 atoms, 1 face) to 19 min (at most 128 atoms, 13 faces) on 16 vCPUs, summing to 36 min.", "r²SCAN+U single point, 8 runs: from 34 s (26 atoms, 90 k-points) to 8.9 min (52 atoms, 60 k-points) on 4 vCPUs, summing to 25 min.", "r²SCAN+U single point, 5 runs: from 5 s (26 atoms, 560 k-points) to 25 s (156 atoms, 35 k-points, cell with vacuum) on one H100 GPU, summing to 56 s.", "r²SCAN+U single point, 11 runs: from 38 s (78 atoms, 6 k-points, cell with vacuum) to 12 min (156 atoms, 35 k-points, cell with vacuum) on 16 vCPUs (AMD EPYC), summing to 48 min.", "r²SCAN+U relaxation in a fixed cell, 3 runs (104 atoms, cell with vacuum): from 9 s (6 k-points, 9 steps) to 14 s (6 k-points, 16 steps) on one H100 GPU, summing to 33 s.", "r²SCAN+U relaxation in a fixed cell, 6 runs (cell with vacuum): from 2.0 min (78 atoms, 12 k-points, 8 steps) to 16 min (156 atoms, 15 k-points, 9 steps) on 16 vCPUs (AMD EPYC), summing to 37 min.", "r²SCAN+U relaxation in a fixed cell (52 atoms, 12 k-points, cell with vacuum, 8 steps): 2.4 min on 4 vCPUs (Intel Xeon 6975P-C).", "r²SCAN+U single point with band energies, 4 runs (cell with vacuum): from 79 s (78 atoms, 15 k-points, bands at 14 k-points) to 17 min (156 atoms, 35 k-points, bands at 17 k-points) on 16 vCPUs (AMD EPYC), summing to 34 min.", "r²SCAN+U single point with band energies, 2 runs (26 atoms, bands at 1 k-point): 16 s (60 k-points) and 30 s (45 k-points) on 4 vCPUs.", "HSE06 single point with band energies (26 atoms, 45 k-points, bands at 3 k-points): 50 s on 16 vCPUs (AMD EPYC).", "HSE06 single point, 4 runs (6 k-points, cell with vacuum): from 2.2 min (52 atoms) to 13 min (104 atoms) on 16 vCPUs (AMD EPYC), summing to 35 min.", "Together these used 53 vCPU-hours and 89 s of an H100.", "These runs were for 5 cuts of its faces together."]}}